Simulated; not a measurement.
{"series": "Knocking atoms off Si(100)-(2×1), with one H on each dimer atom, then modified (added HF: 4 in the cell, or 3.4 per nm²), along the normal", "what_changes": "the kicked atoms", "about": "These values are gathered from the members' own records, and the series may have further members that aren't given here. A pair of members is compared in the methods that have both. The methods disagree on it if two put it in opposite orders, each by more than any stated margin, and it's otherwise too close to tell if one is within that margin. Signs are counted likewise. A percentage is null where the mean size is within the margin. Agreement between methods doesn't show that they're right.", "quantities": [{"quantity": "the least kick that takes it off, in eV", "methods_and_checks": ["Molecular dynamics in r²SCAN in VASP, on few k-points, with each threshold found to within 3%. Where surfaces are compared, each has one site, chosen for its few bonds to the host, and beside a foreign atom if any is. It needn't be the easiest site. A group's atoms all get the same velocity, and the threshold for a recoil of just one of them could be quite different. A sample was searched again in other functionals. Three thresholds in r²SCAN were checked against electron-beam damage. A threshold's largest part is the energy to free an atom, which was checked by 24 elements' cohesive energies, without zero-point or spin–orbit terms. In r²SCAN those are a mean of 0.36 eV (6%) off, and the differences between elements 0.51 eV (25%), of which 94% have the right sign. The three thresholds meet the marks that were set beforehand, but those differences miss theirs, of 20%, so a comparison between elemental solids is rough."], "members": [{"member": "F from atom 78, with 1 bond to Si", "note": "F₃Si leaves. Its own record lists doubts.", "r²SCAN": 5.85}, {"member": "H from atom 84, with 1 bond to Si", "r²SCAN": 3.61}, {"member": "SiF₃ from atom 69, with 1 bond to Si", "r²SCAN": 4.65}]}, {"quantity": "the frozen removal energy, in eV", "methods_and_checks": ["In VASP, on few k-points. The energy to take the kicked atoms far away with every atom frozen, theirs and the slab's, as single points on the r²SCAN structure. The slab and the free atoms are each neutral, and each the lowest that a few starting spins led to. The other methods start from r²SCAN's electronic states, and only rVV10 has long-range dispersion. Nothing relaxes, so it's more than a desorption energy. It can't be measured."], "members": [{"member": "F from atom 78, with 1 bond to Si", "note": "Its own record lists doubts.", "r²SCAN": 6.74, "r²SCAN+rVV10": 6.77, "PBEsol": 7.03, "RPBE": 6.41, "HSE06": 6.6}, {"member": "H from atom 84, with 1 bond to Si", "r²SCAN": 3.5, "r²SCAN+rVV10": 3.52, "PBEsol": 3.51, "RPBE": 3.34, "HSE06": 3.49}, {"member": "SiF₃ from atom 69, with 1 bond to Si", "r²SCAN": 3.2, "r²SCAN+rVV10": 3.37, "PBEsol": 3.27, "RPBE": 2.79, "HSE06": 3.18}], "agreement": {"margin": 0.1, "all methods": {"on_each_member's_sign": {"agree": 3, "disagree": 0}, "on_each_pair's_order": {"agree": 3, "disagree": 0}}, "r²SCAN+rVV10 against r²SCAN": {"on_each_member's_sign": {"agree": 3, "disagree": 0}, "on_each_pair's_order": {"agree": 3, "disagree": 0}, "mean_difference": 0.0733, "mean_absolute_difference_as_percent_of_the_mean_size": 1.6, "mean_absolute_difference_in_changes_between_members_as_percent_of_their_mean_size": 4.2}, "PBEsol against r²SCAN": {"on_each_member's_sign": {"agree": 3, "disagree": 0}, "on_each_pair's_order": {"agree": 3, "disagree": 0}, "mean_difference": 0.123, "mean_absolute_difference_as_percent_of_the_mean_size": 2.8, "mean_absolute_difference_in_changes_between_members_as_percent_of_their_mean_size": 7.9}, "RPBE against r²SCAN": {"on_each_member's_sign": {"agree": 3, "disagree": 0}, "on_each_pair's_order": {"agree": 3, "disagree": 0}, "mean_difference": -0.3, "mean_absolute_difference_as_percent_of_the_mean_size": 6.7, "mean_absolute_difference_in_changes_between_members_as_percent_of_their_mean_size": 7.1}, "HSE06 against r²SCAN": {"on_each_member's_sign": {"agree": 3, "disagree": 0}, "on_each_pair's_order": {"agree": 3, "disagree": 0}, "mean_difference": -0.0567, "mean_absolute_difference_as_percent_of_the_mean_size": 1.3, "mean_absolute_difference_in_changes_between_members_as_percent_of_their_mean_size": 3.7}}}]}